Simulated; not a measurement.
{"formula": "BaCrO3", "space_group": "C222_1", "property": "band gap and magnetic moments under pressure", "method": {"name": "r²SCAN+U (U = 1 eV on Cr), from cells of slightly less and more volume with the shape and atoms relaxed, at 0 K", "program": "dft", "known_error": "In our tests of r²SCAN on nine mostly stiff crystals without moments, the gap's dE/d ln V was on average 1.0 eV from the measured one and its dE/dP 7 meV per GPa, though a soft crystal's error per GPa can be many times that, and those tests say nothing of a magnet's slopes."}, "notes": ["The remaining notes are on the crystal's structure and ground state.", "r²SCAN+U can choose the wrong magnetic order, or give one to a crystal that really has none.", "With a U, an order of the d orbitals can distort a crystal far more than it really does."], "caution": "Some of these results are doubtful; see the notes after them.", "structure": {"cell": {"a": 5.64, "b": 9.814, "c": 32.244}, "sites": [["Ba", "4b", 0, 0.1727, 0.25], ["Ba", "8c", 0.0089, 0.1634, 0.6784], ["Ba", "8c", 0.0176, 0.4998, 0.6058], ["Ba", "8c", 0.0217, 0.1666, 0.5399], ["Cr", "4a", 0.4832, 0, 0], ["Cr", "8c", 0.0041, 0.4976, 0.71], ["Cr", "8c", 0.0109, 0.1666, 0.3541], ["Cr", "8c", 0.0147, 0.1677, 0.4345], ["O", "4b", 0, 0.65, 0.25], ["O", "8c", 0.01, 0.3413, 0.3209], ["O", "8c", 0.0192, 0.0207, 0.3944], ["O", "8c", 0.0265, 0.3293, 0.4654], ["O", "8c", 0.2029, 0.2413, 0.1066], ["O", "8c", 0.2118, 0.4196, 0.9666], ["O", "8c", 0.2224, 0.0822, 0.0342], ["O", "8c", 0.2218, 0.433, 0.2506], ["O", "8c", 0.234, 0.2392, 0.3937], ["O", "8c", 0.2355, 0.0898, 0.1772], ["O", "8c", 0.238, 0.411, 0.8219]], "relaxed_in": "r²SCAN+U (U = 1 eV on Cr)", "starting_structure": "a calculated one from the Materials Project"}, "values": {"gap_slope_with_pressure_meV_per_GPa": null, "gap_slope_with_log_volume_eV": null, "least_direct_gap_slope_with_log_volume_eV": 0.45, "log_moment_slope_with_log_volume": 0.47, "hydrostatic_bulk_modulus_GPa": 134}, "ground_state": {"method": "r²SCAN+U", "program": "dft", "energy_above_hull_meV_per_atom": 58, "band_gap_eV": 0.45, "magnetic_order": "antiferromagnetic"}, "notes_on_the_results": {"notes": ["With 2% less and more volume (steps of 0.02 in ln V), and the shape and atoms relaxed, in the same magnetic order, the pressure changes by +2.83 and −2.53 GPa, which is a bulk modulus of 134 GPa. Each 1% of volume changes a by 0.36%, b by 0.35% and c by 0.29%.", "The r²SCAN+U gap changes by −31 meV when squeezed and by +39 meV when stretched. Those make no single slope. The squeezed side alone gives a dE/d ln V of 1.56 eV and the stretched side 1.96, and neither counts as a result.", "The least direct gap changes by −7 meV when squeezed and by +11 meV when stretched, so its dE/d ln V is 0.45 eV and its dE/dP is −3.3 meV per GPa.", "The integral of the spin density's size, which is 0.46 μB per atom, changes by −0.95% when squeezed and by +0.93% when stretched, so d ln m/d ln V is 0.47.", "A slope of under 1 eV in the volume is within the method's error, so even its sign is unsure.", "The remaining notes are on the crystal's structure and ground state.", "The crystal's relaxation began in space group P6_3/mmc with 70 atoms in the primitive cell, and didn't keep that symmetry.", "In our tests on oxides of tetravalent or pentavalent Cr, so narrow a gap in r²SCAN with a U was typically a quarter of HSE06's. So it may be several times too narrow, though the only one that we could set against measurement was too wide."]}, "run_times": {"this_property": ["r²SCAN+U relaxation in a fixed cell, 3 runs (140 atoms, 24 k-points, spin-polarised): from 16 min (6 steps) to 26 min (5 steps) on 16 vCPUs, summing to 60 min.", "r²SCAN+U relaxation in a fixed cell, 3 runs (140 atoms, 24 k-points, spin-polarised): from 19 min to 20 min (both of those: 7 steps) on 32 vCPUs (Intel Xeon), summing to 58 min.", "r²SCAN+U single point with band energies, 3 runs (140 atoms, 24 k-points, spin-polarised): from 6.9 min (bands at 32 k-points) to 17 min (bands at 34 k-points) on 16 vCPUs, summing to 31 min.", "Together these used 55 vCPU-hours."]}}